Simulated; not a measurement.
{"formula": "CsSF5", "space_group": "P2_1/m", "property": "refractive index and optical absorption", "method": {"name": "r²SCAN by independent particles, moved to HSE06's gap, without excitons, local fields, phonons or spin–orbit coupling", "program": "dft", "known_error": "In our tests on 54 crystals with direct gaps over 1.2 eV, it missed the refractive index measured below the gap by 3% on average, while Abbe numbers were about a quarter too high, and absorption near the edge was often only half the measured."}, "notes": ["The onsets rest on HSE06's gap, which is too narrow in such halides, and leave out excitons, which lower a real edge and so take back part of that error. In our tests on five, that gap lay from 1.5 eV under the measured edge of absorption to 0.3 above it.", "Coordinates of k are in the reciprocal axes of the conventional cell.", "The remaining notes are on the crystal's structure and ground state.", "The gap of a halide in r²SCAN is typically 25 to 35% too narrow, by our tests."], "values": {"refractive_index_at_long_wavelengths": 1.5, "electronic_permittivity": 2.24, "refractive_index_at_589_nm": 1.51, "refractive_index_at_589_nm_by_polarisation": {"at 27° from a": 1.43, "along b": 1.54, "at 10° from c": 1.54}, "birefringence_at_long_wavelengths": 0.109, "birefringence_at_589_nm": 0.115, "abbe_number": 60, "onset_of_direct_absorption_at_1_per_μm_eV": 6.76, "onset_above_band_gap_eV": 0.05, "onset_of_direct_absorption_at_10_per_μm_eV": 7.01, "direct_absorption_at_589_nm_per_μm": 0, "efficiency_of_an_ideal_solar_cell_0.5_μm_thick_by_direct_absorption_percent": 0.0}, "structure": {"cell": {"a": 5.216, "b": 6.44, "c": 8.11, "beta": 106.37}, "sites": [["Cs", "2e", 0.1769, 0.25, 0.2967], ["S", "2e", 0.3102, 0.25, 0.8122], ["F", "2e", 1.0001, 0.25, 0.7029], ["F", "4f", 0.2212, 0.0643, 0.9362], ["F", "4f", 0.3381, 0.0512, 0.6624]], "relaxed_in": "r²SCAN", "starting_structure": "a calculated one from the Alexandria database"}, "ground_state": {"method": "r²SCAN", "program": "dft", "energy_above_hull_meV_per_atom": 0, "magnetic_order": "none"}, "notes_on_the_results": {"notes": ["Every transition is moved up by 1.19 eV, which makes the least direct gap 6.76 eV, as in HSE06. The band gap in HSE06 is 6.70 eV, and without phonons nothing is absorbed between the two.", "The transition across r²SCAN's least direct gap, at a point near k = (0.31, 0, 0.08), is weak: its Kane energy 2|p|²/m is 0.31 eV, as a mean over polarisations. The first transition at that point whose mean Kane energy is 1 eV or more lies 1.31 eV higher.", "The polarisations' onsets lie close together: their spread, from where one reaches 1 per μm to where all do, is 0.07 eV.", "Up to 14 eV, the mean ε₂, smoothed by 0.1 eV, has 6 peaks, of which the lowest in energy and the most prominent are 1.0 at 7.2 eV, 3.4 at 8.1 eV, 0.97 at 10.4 eV and 3.0 at 12.3 eV."]}, "run_times": {"this_property": ["HSE06 single point with band energies (14 atoms, 24 k-points, bands at 5 k-points): 9 s on 16 vCPUs (Intel Xeon).", "r²SCAN single point with independent-particle optics (14 atoms, 72 k-points, 36-point k-mesh for the optics, 106 bands, k·p interpolation between the k-points): 47 s on 4 vCPUs (Intel Xeon).", "r²SCAN single point with independent-particle optics (14 atoms, 72 k-points, 1 k-point for the optics, 34 empty bands): 26 s on 4 vCPUs (Intel Xeon).", "Together these used 7.3 vCPU-minutes."]}}